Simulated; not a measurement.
{"formula": "CsDyCdSe3", "space_group": "Cmcm", "property": "dielectric response", "method": {"name": "r²SCAN perturbation theory for the field, and r²SCAN+rVV10 finite displacements for the vibrations, at 0 K", "program": "our DFT code", "known_error": "In our tests against measurements, in r²SCAN, electronic permittivities of main-group and closed-shell compounds were typically 4% too high (65 crystals), and static ones under 20 were 4% off (85, mostly measured at room temperature), but no tested crystal had 4f in the core without being an oxide."}, "notes": ["The indices and the reflectance, at normal incidence, hold well below the gap and above the vibrations, and the polarisability is by Clausius and Mossotti's relation. A single permittivity is a mean over directions, and the single index and the reflectance follow from the mean electronic permittivity. The principal indices are listed lowest first, and the birefringence is their spread.", "Tensors have x along a and y in the plane of a and b, and a Born tensor is that of the atom at its site's listed position, with a row for each direction of the field. An element's sites are numbered in the structure's order.", "The listed frequencies are harmonic, at Γ and transverse, with each degenerate set given once. Stability away from Γ wasn't calculated.", "The remaining notes are on the crystal's structure and ground state.", "Dy is calculated as trivalent, with its 4f electrons held in the core, so their moment and levels are left out. Its PAW file is pslibrary's, regenerated with an added f projector that was set by agreement with VASP.", "The gap in r²SCAN+rVV10 is usually too narrow, but the 4f levels that are left out, above all Pr's and Tb's, can really lie inside a wide gap, and make the real one narrower still."], "structure": {"cell": {"a": 4.239, "b": 15.825, "c": 11.058}, "sites": [["Cs", "4c", 0, 0.257, 0.25], ["Dy", "4a", 0, 0, 0], ["Cd", "4c", 0, 0.543, 0.25], ["Se", "4c", 0, 0.9407, 0.25], ["Se", "8f", 0, 0.3792, 0.5439]], "relaxed_in": "r²SCAN+rVV10", "starting_structure": "a measured one from the Crystallography Open Database"}, "values": {"static_permittivity": 11.4, "electronic_permittivity": 5.13, "ionic_permittivity": 6.27, "refractive_index": 2.26, "principal_refractive_indices": [2.052, 2.351, 2.376], "birefringence": 0.325, "reflectance_below_the_gap": 0.15, "electronic_polarisability_Å3_per_formula_unit": 25.6, "static_permittivity_tensor": [[13.5, 0, 0], [0, 7.05, 0], [0, 0, 13.6]], "electronic_permittivity_tensor": [[5.53, 0, 0], [0, 4.21, 0], [0, 0, 5.65]], "born_charges_e": [{"site": "Cs", "mean": 1.41, "tensor": [[1.09, 0, 0], [0, 1.85, 0], [0, 0, 1.29]]}, {"site": "Dy", "mean": 3.55, "tensor": [[4.56, 0, 0], [0, 1.81, 0.26], [0, 0.33, 4.28]]}, {"site": "Cd", "mean": 1.58, "tensor": [[1.87, 0, 0], [0, 0.9, 0], [0, 0, 1.96]]}, {"site": "Se1", "mean": -2.23, "tensor": [[-2.22, 0, 0], [0, -1.24, 0], [0, 0, -3.22]]}, {"site": "Se2", "mean": -2.16, "tensor": [[-2.65, 0, 0], [0, -1.66, 0.06], [0, 0.19, -2.16]]}], "infrared_active_frequencies_cm-1": [38, 53, 55, 63, 71, 79, 91, 103, 113, 127, 144, 156, 167, 170, 201, 213], "permittivity_that_each_adds": [0.01, 0.08, 0.41, 0.23, 0.0, 0.42, 0.44, 0.0, 2.37, 1.71, 0.02, 0.13, 0.04, 0.2, 0.11, 0.08], "other_optical_frequencies_cm-1": [43, 43, 50, 50, 66, 75, 76, 113, 115, 117, 133, 146, 166, 168, 169, 184, 212], "highest_polar_longitudinal_frequency_cm-1": 222}, "ground_state": {"method": "r²SCAN+rVV10", "program": "our DFT code", "energy_above_hull_meV_per_atom": 0, "magnetic_order_without_4f_moments": "none"}, "notes_on_the_results": {"notes": ["Of the 6.27 that the ions add to the mean permittivity, 2.37 comes from the vibration at 113 cm⁻¹ (kinetic energy 56% Se and 43% Dy) and 1.71 from that at 127 cm⁻¹ (61% Se, 28% Dy and 11% Cd). The lowest vibration that adds 0.1 or more is at 55 cm⁻¹ (41% Cs, 29% Se and 27% Dy), and adds 0.41. The polar vibrations' mean frequency, weighted by what each adds and taken over inverse squares, is 99 cm⁻¹.", "The lowest optical vibration's kinetic energy is 38% Cs, 34% Dy and 26% Se, and the highest one's 55% Se and 40% Cd.", "The structure's symmetry forbids piezoelectricity."]}, "run_times": {"this_property": ["Our DFT code, r²SCAN+rVV10 finite-difference Γ-point phonons with their ground state (12 atoms, 40 k-points): 5.7 min on 16 vCPUs (AMD EPYC).", "Our DFT code, r²SCAN DFPT permittivity and Born charges with their ground state (12 atoms, 40 k-points, 80-point k-mesh for the field's response in a reduced basis): 3.3 min on 16 vCPUs (Intel Xeon).", "Together these used 2.4 vCPU-hours."]}}